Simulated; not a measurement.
{"formula": "MgRhPt3", "space_group": "Cmcm", "property": "orbital make-up of the electronic states", "method": {"name": "r²SCAN, with Löwdin's projections of the states", "program": "our DFT code", "known_error": "In our tests on 61 crystals, our DFT code and VASP agreed within 0.05 eV on a centre and 1 point on a share nine times in ten, but another choice of orbitals often changes a share by 10 to 60% of itself, and typically moves a centre by 0.1 eV, or by 0.3 for an early metal's d and 0.7 for a metal's p."}, "notes": ["Our DFT code projects the states on free atoms' orbitals, made orthogonal by Löwdin's method, and our own script averages over energy, so counts and shares are approximate.", "A shell's centre is the mean energy of the middle 80% of its filled states, over all its element's atoms, and its marks are the means around their 10% and 90% points. Its count includes its share of the bonds, so a formally empty shell has one too.", "Energies are from the Fermi level, and states are counted down to −12 eV. A shell may have gaps between its marks, so its centre is a mean and needn't be a level. Weight in a distant band can pull a mark far out, and the centre too.", "Densities of states are of both spins, and are converged to about 5%, except beside narrow peaks and in dips. Those at the Fermi level are averaged over about 0.1 eV, so beside a steep edge they take in its tail.", "The rest of the states lies in shells that aren't named, such as most elements' outer s, or in no orbital, as between the atoms. Most metals' empty p shells aren't projected on, so their neighbours' counts and shares take in part of that weight.", "These states are calculated without spin–orbit coupling, which would split Pt 5d."], "values": {"filled_shells": {"Rh 4d": {"electrons_per_atom": 8.4, "centre_eV": -2.47, "lower_mark_eV": -5.1, "upper_mark_eV": -0.6}, "Pt 5d": {"electrons_per_atom": 9.0, "centre_eV": -3.43, "lower_mark_eV": -5.7, "upper_mark_eV": -1.0}}, "states_at_the_fermi_level_per_eV_per_atom": 0.73, "mean_states_per_eV_per_atom_in_ranges_from_the_fermi_level": {"−1.5 to 0 eV": 1.13, "−0.3 to 0 eV": 0.85, "0 to 0.3 eV": 0.87, "0 to 1.5 eV": 0.52}, "shares_at_the_fermi_level_percent": {"Pt 5d": 54, "Rh 4d": 35, "the rest": 11}, "states_at_the_fermi_level_per_eV_per_atom_of_its_element": {"Rh 4d": 1.26, "Pt 5d": 0.66}}, "structure": {"cell": {"a": 3.875, "b": 19.741, "c": 3.906}, "sites": [["Mg", "4c", 0, 0.1488, 0.25], ["Rh", "4c", 0, 0.349, 0.25], ["Pt", "4c", 0, 0.5504, 0.25], ["Pt", "4c", 0, 0.7513, 0.25], ["Pt", "4c", 0, 0.9459, 0.25]], "relaxed_in": "r²SCAN", "starting_structure": "a calculated one from the Alexandria database"}, "ground_state": {"method": "r²SCAN", "program": "our DFT code", "energy_above_hull_meV_per_atom": 87, "magnetic_order": "none"}, "notes_on_the_results": {"notes": ["Within 1.5 eV of the Fermi level the density of states, per eV and atom and averaged over about 0.1 eV, is highest (1.68) at −1.05 eV. Within 1.5 eV of the Fermi level it is lowest (0.27) at the upper end of that range."]}, "run_times": {"this_property": ["Our DFT code, r²SCAN single point with density of states (10 atoms, 9×9×9 k-mesh, 17×17×17 k-mesh for the density of states): 86 s on 16 vCPUs (Intel Xeon)."]}}